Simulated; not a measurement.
{"formula": "Ca3AgAu2In3", "space_group": "P-62m", "property": "relaxed structure and formation energy", "method": {"name": "r²SCAN", "program": "dft", "known_error": "On alloys and other crystals with few anions or none in our tests, it missed measured formation enthalpies by 0.05 eV per atom and volumes by 1.5% on average. Its competing phases and elements may have used any of our builds. Put on one zero, their energies agreed within 0.13 meV per atom in nine of ten, but about one magnetic run in fifty ended in another state."}, "notes": ["A learned potential took the relaxation's first steps, and DFT finished it. No distortion of lower symmetry was looked for, except any that an order of spins or orbitals brings, so the crystal may be unstable against one.", "The values with spin–orbit coupling rest on a further run, with no atom moved. All the others leave it out.", "The hull is built from a list of measured and predicted phases of these elements, in the same method. Most of those were relaxed by a learned potential and then loosely by DFT, which in a few left the potential's cell as it was.", "In our tests the cohesive energies of 22 transition metals missed by 0.4 eV per atom on average, and a compound carries its elements' errors in proportion.", "The states at the Fermi level are averaged over about 0.1 eV.", "The formation energy is relative to fcc Ca, fcc Ag, fcc Au and tetragonal In.", "Our list of phases has no other structure of this formula, so none was compared."], "structure": {"cell": {"a": 7.787, "c": 4.092}, "sites": [["Ca", "3f", 0.4094, 0, 0], ["Ag", "1a", 0, 0, 0], ["Au", "2d", "1/3", "2/3", 0.5], ["In", "3g", 0.7433, 0, 0.5]], "relaxed_in": "r²SCAN", "before_relaxation": {"source": "a calculated one from the Open Quantum Materials Database", "space_group": "P-62m", "cell": {"a": 7.851, "c": 4.136}, "sites": [["Ca", "3f", 0.4085, 0, 0], ["Ag", "1a", 0, 0, 0], ["Au", "2d", "1/3", "2/3", 0.5], ["In", "3g", 0.7429, 0, 0.5]]}}, "values": {"formation_energy_eV_per_atom": -0.658, "energy_above_hull_meV_per_atom": 4, "cohesive_energy_eV_per_atom": 3.23, "band_gap_eV": 0.0, "states_at_fermi_level_per_eV_per_atom": 0.49, "unenhanced_sommerfeld_coefficient_mJ_per_K2_per_mol_of_atoms": 1.16, "density_g_per_cm3": 7.47, "volume_Å3_per_atom": 23.88, "magnetic_order": "none", "formation_energy_with_spin_orbit_eV_per_atom": -0.667, "band_gap_with_spin_orbit_eV": 0.0, "states_at_fermi_level_with_spin_orbit_per_eV_per_atom": 0.47, "dimensions_of_bonding": 3, "is_polar": false, "nearest_neighbours_Å": {"Ag–In": 2.86, "Au–In": 2.94, "Ca–Au": 3.12}, "neighbours": {"Ca": "4 Au at 3.12 Å, 1 Ag at 3.19 Å and 6 In (2 at 3.31 and 4 at 3.46 Å)", "Ag": "6 In at 2.86 Å and 3 Ca at 3.19 Å", "Au": "3 In at 2.94 Å and 6 Ca at 3.12 Å", "In": "2 Ag at 2.86 Å, 2 Au at 2.94 Å, 6 Ca (2 at 3.31 and 4 at 3.46 Å) and 2 In at 3.46 Å"}, "lowest_mixture_of_other_formulas": [{"formula": "CaAuIn", "space_group": "Pnma", "share_of_atoms": 0.667, "formation_energy_eV_per_atom": -0.765, "structure_is_from": "the Materials Project"}, {"formula": "CaAgIn", "space_group": "Pnma", "share_of_atoms": 0.333, "formation_energy_eV_per_atom": -0.455, "structure_is_by_analogy": true}], "energy_above_that_mixture_meV_per_atom": 4}, "notes_on_the_results": {"notes": ["No lower state came from starting with parallel or opposed spins."]}, "run_times": {"relaxation_and_ground_state": ["The learned potential PET-MAD, first guess at the structure, which DFT may not use (9 atoms): 12 s on 4 vCPUs (AMD EPYC).", "r²SCAN single point, 10 runs (9 atoms): from 13 s (225 k-points, light settings) to 55 s (225 k-points, spin-polarised, light settings) on 4 vCPUs (Intel Xeon), summing to 4.5 min.", "r²SCAN single point, 4 runs (18 atoms, spin-polarised, light settings): from 20 s (5×5×5 k-mesh) to 60 s (180 k-points) on 16 vCPUs (Intel Xeon), summing to 2.6 min.", "r²SCAN relaxation (9 atoms, 225 k-points, 5 steps): 48 s on 4 vCPUs (Intel Xeon).", "r²SCAN relaxation (9 atoms, 588 k-points, 8 steps): 38 s on 16 vCPUs (Intel Xeon).", "r²SCAN single point with band energies (9 atoms, 250 k-points, bands at 120 k-points): 21 s on 16 vCPUs (Intel Xeon).", "r²SCAN single point with density of states (9 atoms, 112 k-points, 896-point k-mesh for the density of states): 40 s on 4 vCPUs (Intel Xeon).", "r²SCAN+SOC single point with density of states (9 atoms, 112 k-points, 896-point k-mesh for the density of states): 32 s on 16 vCPUs (Intel Xeon).", "Together these used 90 vCPU-minutes."]}}